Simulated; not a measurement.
{"material": "amorphous SiO₂/largely crystalline HfO₂ with an oxide layer of 75% Ti and 25% Ta", "family": "dipole layers between amorphous silica and largely crystalline hafnia", "design": {"dopant": "Ti", "codopant": "Ta", "share": 25}, "added_cations_1e14_per_cm2": {"Ta": 1.81, "Ti": 5.44}, "method": "Learned potentials made this structure. NEP89 quenched the two films, and PET-MAD relaxed them, and then, with every mass set to 25 u, melted the middle of the stack at 5000 K, held it at 3200 K for 4.5 ps, cooled it to 1400 K in 9 ps and then to 100 K, and relaxed it. r²SCAN at 500 eV (PAW, Γ point, dipole correction) then relaxed it for up to 12 steps, towards 0.12 eV/Å. Atoms tagged 0 stayed where the potentials put them, and those tagged 2 moved as one body. The undoped stacks' and crystalline oxides' values were calculated beforehand in the DFT code, with the same PAW files. A threshold shift is the vacuum step of a blank, which is the same stack with a layer of HfO₂, less this stack's.", "check_against_measurements": "This method missed its check: for six elements, differences between mean shifts were 0.32 V off, where 0.25 was allowed and predicting no change gives 0.44. That supports a large change's direction, and not its size. The other quantities are unchecked. Measured with Ti alone, in other stacks: about +0.25 V for 1 nm of its oxide (Maeng et al., Applied Physics Letters 96, 082905, 2010).", "limits": "There is no silicon channel, gate metal or fixed charge, and the layer was put at the interface by hand. The potentials have no explicit long-range electrostatics. PET-MAD's energies favour large dipoles more than r²SCAN's do, so it probably exaggerates differences between layers. The slab's free faces can set its gap. The melt's height is fixed by an assumed volume for each oxide, which the added thickness mostly repeats.", "note": "This is one small glass. Its step scatters from glass to glass by 0.6 to 1.2 V, depending on the layer, so only the mean of many is a prediction. A state's shares are as the DFT code divides it among the atoms, and another division would give other shares.", "zero_of_the_shifts": "The blank only adds HfO₂ to HfO₂, which should shift nothing, yet its vacuum step lies 0.26 ± 0.05 V from that of the stack with no layer, for an unknown cause. So the zero of these shifts is unsure by about that much, and those from the blank were mostly more negative than the measured ones.", "threshold_shift_of_all_cells_V": {"mean": -0.002, "standard_error": 0.066, "cells": 128, "mean_from_the_stack_with_no_layer": 0.263}, "r2SCAN": {"vacuum_step_hafnia_less_silica_eV": -1.52, "slab_gap_eV": 3.217, "highest_filled_state_shares": {"O": 0.94, "Si": 0.0, "Hf": 0.04, "Ta": 0.0, "Ti": 0.02}, "lowest_empty_state_shares": {"O": 0.2, "Si": 0.01, "Hf": 0.02, "Ta": 0.01, "Ti": 0.76}, "threshold_shift_V": -0.025, "largest_force_left_eV_per_angstrom": 0.083, "dopants": {"Ta": {"effective_coordination_number": 5.42, "oxygen_bond_angstrom": 1.965, "share_of_its_oxygens_on_Si": 0.18, "share_of_its_oxygens_on_Hf": 0.55}, "Ti": {"effective_coordination_number": 4.1, "oxygen_bond_angstrom": 1.846, "share_of_its_oxygens_on_Si": 0.48, "share_of_its_oxygens_on_Hf": 0.39}}, "Si_O_Si_bridges": 40, "oxygens_on_one_Si": 16, "O_O_bonds": 0}, "structure_from_the_learned_potentials": {"cell_angstrom": [10.5, 10.5, 29.0], "elements": "O Si Si Si O O O Si O O O O O O O Si O O Si Si O O Si O O Si O O Si O Si O Si O Si O O O Si O O O O O Si Si O O O Si O O O O Si O O Si O O O O O Si O Si O Si Si Si O O O O O Hf O Hf O O Hf Hf Hf Hf Hf O O O Hf O O O O Hf O Hf O O O O O O O O O O O O O Hf O Hf Hf O Hf Hf O O O O Hf Hf O O O Hf O O Hf O Hf Hf Hf O O O Hf O O O O Hf O O Ta O O O O O O O O Ti Ti Ti O O O O Ta Ti O O O O Ti O Ti", "tags": "1110101001101010110001001000111010000111111011110110101010000101001110101111211111112121212222212212122212221221222111112111222111222211221221211111111111111111111111111", "positions_angstrom": [[9.858, 8.872, 15.354], [6.585, 9.579, 10.364], [1.398, 6.824, 12.15], [6.634, 8.382, 7.39], [4.929, 0.592, 16.163], [3.826, 2.789, 8.705], [7.252, 0.542, 10.31], [9.465, 2.589, 8.158], [0.504, 2.255, 7.694], [0.134, 0.065, 11.979], [1.322, 7.104, 10.514], [0.215, 10.23, 7.651], [7.272, 8.525, 11.395], [9.564, 5.928, 5.97], [5.084, 9.787, 10.925], [0.152, 10.073, 6.016], [0.214, 2.835, 11.526], [7.019, 3.221, 10.684], [8.408, 1.641, 5.721], [4.251, 2.934, 7.165], [5.741, 6.997, 7.392], [4.482, 8.03, 14.497], [5.97, 5.375, 7.313], [7.142, 5.053, 6.249], [6.879, 5.893, 11.119], [5.689, 0.572, 5.983], [8.088, 7.968, 6.846], [10.138, 7.206, 8.281], [0.94, 1.384, 11.439], [8.296, 4.126, 13.37], [6.309, 4.614, 10.338], [8.391, 1.663, 7.356], [3.768, 3.216, 10.261], [6.766, 9.087, 8.832], [2.854, 0.858, 6.028], [1.548, 0.157, 5.356], [4.211, 0.313, 5.313], [1.368, 1.019, 9.895], [10.451, 6.586, 9.741], [10.442, 2.231, 14.261], [4.751, 4.43, 10.683], [0.551, 8.056, 12.804], [2.332, 3.848, 10.597], [4.683, 4.481, 6.866], [1.161, 9.552, 12.763], [3.223, 7.012, 14.56], [4.952, 3.146, 16.686], [9.182, 2.182, 9.682], [3.076, 2.492, 6.104], [8.391, 5.538, 14.18], [0.092, 4.952, 9.8], [6.43, 4.784, 8.748], [9.211, 7.011, 10.665], [9.149, 4.119, 7.761], [7.905, 7.054, 11.594], [2.651, 0.53, 7.639], [2.768, 6.781, 13.008], [9.586, 7.378, 6.747], [9.504, 0.503, 5.322], [8.792, 3.213, 5.322], [6.974, 1.133, 5.132], [4.142, 1.876, 11.073], [6.045, 9.573, 6.477], [4.921, 1.653, 14.861], [5.433, 1.809, 7.019], [8.686, 4.574, 6.267], [8.404, 1.736, 12.224], [7.943, 1.92, 10.691], [0.85, 4.24, 11.056], [1.196, 0.878, 8.273], [3.582, 4.928, 17.83], [10.424, 8.464, 5.85], [8.441, 2.595, 20.211], [3.105, 2.314, 18.284], [1.425, 2.581, 20.161], [6.78, 3.933, 16.348], [10.174, 1.265, 22.053], [3.103, 3.994, 19.687], [4.924, 7.917, 20.207], [8.452, 5.163, 19.91], [5.084, 1.555, 18.219], [10.262, 4.078, 19.722], [10.155, 9.107, 19.723], [6.408, 9.344, 19.692], [6.674, 5.044, 23.441], [1.447, 5.062, 19.726], [4.926, 8.996, 23.806], [4.948, 5.16, 19.965], [4.926, 7.628, 22.335], [9.823, 5.246, 17.795], [3.17, 3.794, 21.855], [6.674, 6.512, 22.047], [10.178, 3.793, 21.858], [10.174, 5.042, 23.444], [3.172, 1.264, 22.05], [1.272, 1.443, 18.272], [4.921, 3.747, 23.806], [1.427, 8.993, 23.807], [6.749, 7.788, 18.472], [10.173, 6.512, 22.051], [5.099, 2.593, 20.03], [1.426, 3.746, 23.818], [1.423, 0.935, 23.868], [8.424, 0.939, 23.867], [6.965, 8.799, 15.844], [8.421, 6.191, 23.865], [6.681, 3.791, 21.858], [4.925, 0.937, 23.86], [7.172, 5.544, 15.255], [4.925, 2.378, 22.334], [6.682, 9.041, 21.852], [8.465, 6.708, 18.516], [1.424, 7.627, 22.332], [1.423, 6.189, 23.865], [8.425, 7.63, 22.333], [1.043, 9.188, 16.263], [7.027, 2.708, 18.144], [2.108, 7.726, 15.536], [10.142, 2.734, 18.11], [3.038, 7.217, 18.668], [10.174, 10.29, 23.438], [3.049, 8.865, 19.615], [1.304, 8.142, 20.318], [8.294, 6.777, 13.144], [3.176, 6.513, 22.051], [6.677, 10.293, 23.437], [10.176, 9.042, 21.851], [1.394, 0.842, 16.295], [6.696, 4.065, 19.76], [8.637, 7.757, 20.224], [1.424, 2.38, 22.342], [8.426, 2.382, 22.34], [3.173, 10.289, 23.437], [8.429, 3.747, 23.816], [2.606, 9.559, 12.022], [9.863, 8.141, 17.963], [3.173, 5.042, 23.442], [6.678, 1.264, 22.047], [9.139, 0.403, 17.149], [4.926, 6.189, 23.868], [8.428, 8.996, 23.808], [4.886, 6.628, 18.486], [3.174, 9.041, 21.85], [6.751, 0.309, 18.246], [8.487, 1.222, 18.756], [2.104, 1.52, 12.624], [9.795, 5.446, 15.049], [1.725, 9.827, 18.282], [8.244, 10.268, 20.011], [6.323, 2.543, 14.681], [3.417, 2.419, 14.874], [8.089, 0.546, 14.569], [4.795, 0.575, 13.621], [8.442, 9.826, 15.817], [10.186, 4.22, 16.35], [5.206, 9.133, 15.769], [3.58, 5.523, 15.179], [1.46, 3.683, 16.192], [6.665, 5.291, 17.953], [4.566, 10.373, 19.358], [8.532, 2.301, 13.987], [1.628, 1.579, 14.548], [0.784, 5.311, 12.285], [1.434, 10.128, 14.291], [4.638, 8.393, 17.206], [10.332, 0.602, 19.416], [3.994, 0.298, 11.965], [8.62, 3.19, 15.905], [3.288, 4.092, 16.251]]}, "structure_after_r2SCAN": {"cell_angstrom": [10.5, 10.5, 29.0], "elements": "O Si Si Si O O O Si O O O O O O O Si O O Si Si O O Si O O Si O O Si O Si O Si O Si O O O Si O O O O O Si Si O O O Si O O O O Si O O Si O O O O O Si O Si O Si Si Si O O O O O Hf O Hf O O Hf Hf Hf Hf Hf O O O Hf O O O O Hf O Hf O O O O O O O O O O O O O Hf O Hf Hf O Hf Hf O O O O Hf Hf O O O Hf O O Hf O Hf Hf Hf O O O Hf O O O O Hf O O Ta O O O O O O O O Ti Ti Ti O O O O Ta Ti O O O O Ti O Ti", "tags": "1110101001101010110001001000111010000111111011110110101010000101001110101111211111112121212222212212122212221221222111112111222111222211221221211111111111111111111111111", "positions_angstrom": [[10.106, 8.872, 15.526], [6.595, 9.601, 10.349], [1.435, 6.812, 12.101], [6.634, 8.382, 7.39], [4.834, 0.477, 16.094], [3.826, 2.789, 8.705], [7.168, 0.603, 10.28], [9.465, 2.589, 8.158], [0.504, 2.255, 7.694], [0.126, 0.058, 11.954], [1.305, 7.112, 10.482], [0.215, 10.23, 7.651], [7.334, 8.591, 11.39], [9.564, 5.928, 5.97], [5.074, 9.732, 10.878], [0.152, 10.073, 6.016], [0.172, 2.842, 11.503], [7.052, 3.291, 10.711], [8.408, 1.641, 5.721], [4.251, 2.934, 7.165], [5.741, 6.997, 7.392], [4.744, 7.894, 14.202], [5.97, 5.375, 7.313], [7.142, 5.053, 6.249], [6.808, 5.976, 11.085], [5.689, 0.572, 5.983], [8.088, 7.968, 6.846], [10.138, 7.206, 8.281], [0.904, 1.398, 11.415], [8.22, 4.074, 13.349], [6.293, 4.653, 10.34], [8.391, 1.663, 7.356], [3.766, 3.214, 10.258], [6.766, 9.087, 8.832], [2.854, 0.858, 6.028], [1.548, 0.157, 5.356], [4.211, 0.313, 5.313], [1.354, 1.018, 9.887], [10.435, 6.576, 9.733], [10.381, 2.245, 14.203], [4.739, 4.431, 10.682], [0.625, 8.045, 12.809], [2.319, 3.815, 10.597], [4.683, 4.481, 6.866], [1.19, 9.553, 12.689], [3.419, 6.964, 14.348], [4.788, 3.123, 16.707], [9.164, 2.173, 9.676], [3.076, 2.492, 6.104], [8.271, 5.49, 14.153], [0.101, 4.946, 9.785], [6.43, 4.784, 8.748], [9.196, 6.967, 10.674], [9.149, 4.119, 7.761], [7.881, 7.081, 11.587], [2.651, 0.53, 7.639], [2.871, 6.722, 12.829], [9.586, 7.378, 6.747], [9.504, 0.503, 5.322], [8.792, 3.213, 5.322], [6.974, 1.133, 5.132], [4.164, 1.872, 11.056], [6.045, 9.573, 6.477], [4.845, 1.543, 14.805], [5.433, 1.809, 7.019], [8.686, 4.574, 6.267], [8.368, 1.703, 12.21], [7.916, 1.95, 10.684], [0.841, 4.235, 11.046], [1.196, 0.878, 8.273], [3.321, 4.923, 17.764], [10.424, 8.464, 5.85], [8.235, 2.526, 20.181], [2.909, 2.256, 18.272], [1.184, 2.501, 20.123], [6.637, 3.869, 16.307], [9.911, 1.197, 22.023], [2.885, 3.919, 19.64], [4.622, 7.844, 20.172], [8.204, 5.078, 19.894], [4.883, 1.491, 18.158], [10.037, 4.028, 19.686], [9.823, 9.003, 19.711], [6.176, 9.266, 19.697], [6.411, 4.976, 23.411], [1.241, 4.996, 19.698], [4.662, 8.928, 23.776], [4.694, 5.09, 19.889], [4.662, 7.56, 22.306], [9.618, 5.223, 17.792], [2.906, 3.725, 21.826], [6.41, 6.443, 22.017], [9.914, 3.725, 21.829], [9.91, 4.974, 23.414], [2.908, 1.196, 22.02], [1.071, 1.398, 18.224], [4.658, 3.678, 23.776], [1.163, 8.924, 23.777], [6.449, 7.727, 18.48], [9.91, 6.444, 22.021], [4.889, 2.514, 19.988], [1.163, 3.678, 23.788], [1.16, 0.867, 23.838], [8.16, 0.871, 23.837], [7.07, 8.714, 15.837], [8.157, 6.122, 23.835], [6.418, 3.723, 21.828], [4.662, 0.869, 23.83], [7.028, 5.47, 15.203], [4.661, 2.31, 22.305], [6.418, 8.973, 21.822], [8.147, 6.628, 18.496], [1.16, 7.559, 22.303], [1.159, 6.121, 23.835], [8.161, 7.561, 22.303], [1.377, 9.263, 16.095], [6.845, 2.642, 18.107], [2.347, 7.784, 15.261], [10.0, 2.726, 18.056], [2.835, 7.369, 18.406], [9.911, 10.221, 23.409], [2.799, 8.85, 19.598], [1.041, 8.098, 20.245], [8.222, 6.757, 13.14], [2.912, 6.445, 22.021], [6.413, 10.224, 23.407], [9.913, 8.974, 21.822], [1.349, 0.914, 16.209], [6.448, 4.003, 19.722], [8.293, 7.679, 20.236], [1.16, 2.312, 22.312], [8.163, 2.314, 22.31], [2.91, 10.221, 23.407], [8.166, 3.679, 23.787], [2.592, 9.558, 11.888], [9.373, 8.119, 17.992], [2.91, 4.973, 23.412], [6.414, 1.195, 22.018], [8.893, 0.484, 17.089], [4.662, 6.121, 23.838], [8.164, 8.928, 23.779], [4.624, 6.594, 18.397], [2.91, 8.973, 21.82], [6.538, 0.246, 18.283], [8.258, 1.148, 18.753], [2.078, 1.558, 12.571], [9.657, 5.438, 15.052], [1.666, 9.852, 18.142], [8.012, 10.212, 20.039], [6.239, 2.436, 14.698], [3.388, 2.389, 14.801], [8.172, 0.435, 14.529], [4.759, 0.486, 13.556], [8.554, 9.735, 15.814], [10.059, 4.221, 16.345], [5.307, 8.996, 15.566], [3.66, 5.485, 15.062], [1.36, 3.72, 16.055], [6.448, 5.233, 17.903], [4.342, 10.283, 19.28], [8.483, 2.245, 13.986], [1.595, 1.644, 14.473], [0.794, 5.313, 12.27], [1.531, 10.188, 14.189], [4.638, 8.1, 16.842], [10.121, 0.471, 19.314], [3.993, 0.266, 11.879], [8.513, 3.169, 15.878], [3.182, 4.108, 16.156]]}, "run_times": ["melt and quench of 2 cells with the learned potential PET-MAD, 64 runs (169 atoms): 2,321 to 8,262 s each on 4 vCPUs (AMD EPYC, Intel Xeon).", "r²SCAN relaxation, 128 runs (169 atoms): 108 to 1,834 s each on 16 vCPUs (AMD EPYC, Intel Xeon).", "HSE06 single point, 4 runs (169 atoms): 456 to 996 s each on 16 vCPUs (AMD EPYC, Intel Xeon)."]}